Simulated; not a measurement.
{"formula": "Tl2CuCl2F2", "space_group": "Cmce", "property": "magnetic ground state among collinear orders", "method": {"name": "r²SCAN+rVV10", "program": "dft", "known_error": "On insulators without a U in our tests, it told rightly whether a magnet has a net moment or is an antiferromagnet in 124 of 135, missed measured ordered moments by 0.4 μB on average, and gave an order to 9 of 22 that really have none. Its competing phases and elements may have used any of our builds. Put on one zero, their energies agreed within 0.13 meV per atom in nine of ten, but about one magnetic run in fifty ended in another state."}, "notes": ["The moments are spins alone, and a site's is that within a sphere whose radius is about 0.4 of its atom's shortest bond.", "The values with spin–orbit coupling rest on a further run, with no atom moved and the spins started along c. All the others leave it out.", "r²SCAN binds monovalent Cu in halides too weakly against divalent Cu and the metal, by 0.3 to 0.5 eV for each Cu atom in our tests against measurement. So it makes the real CuCl, CuBr and CuI unstable, and halides with less Cu too stable.", "Without a U, the gap in r²SCAN+rVV10 of a compound with moments on an open d shell can be several times too narrow."], "caution": "Some of these results are doubtful; see the notes after them.", "values": {"magnetic_order": "antiferromagnetic", "kind_of_order_is_decided_in_this_method": true, "net_moment_μB_per_formula_unit": 0.0, "site_moments_μB": {"Cu": [0.67, -0.67], "Cl": [0.07, -0.07], "F": [0.07, -0.07]}, "with_spin_orbit": {"sizes_of_spin_moments_μB": {"Cu": 0.67}}, "without_it_on_the_same_k_points": {"sizes_of_spin_moments_μB": {"Cu": 0.67}}, "list_of_orders": [{"order": "the ground state's order (spins opposed in none of the Cu–Cu pairs at 4.48 Å, none at 6.33 Å and all at 8.02 Å)", "energy_meV_per_magnetic_atom": -1.6}, {"order": "parallel spins", "energy_meV_per_magnetic_atom": 0}, {"order": "spins opposed in half of the Cu–Cu pairs at 4.48 Å, half at 6.33 Å and all at 8.02 Å", "energy_meV_per_magnetic_atom": 2.9}, {"order": "spins opposed in half of the Cu–Cu pairs at 4.48 Å, half at 6.33 Å and half at 8.02 Å", "energy_meV_per_magnetic_atom": 3.2}, {"order": "spins opposed in all of the Cu–Cu pairs at 4.48 Å, none at 6.33 Å and all at 8.02 Å", "energy_meV_per_magnetic_atom": 8.2}]}, "structure": {"cell": {"a": 14.744, "b": 6.333, "c": 6.333}, "sites": [["Tl", "8d", 0.3755, 0, 0], ["Cu", "4a", 0, 0, 0], ["Cl", "8d", 0.1566, 0, 0], ["F", "8f", 0, 0.2113, 0.2113]], "relaxed_in": "r²SCAN+rVV10", "starting_structure": "a calculated one, made by putting other elements into a structure from the Materials Project or the Crystallography Open Database and relaxing it with the learned potential PET-OMat"}, "ground_state": {"method": "r²SCAN+rVV10", "program": "dft", "energy_above_hull_meV_per_atom": 4}, "notes_on_the_results": {"notes": ["By their coarse meshes of k-points, the list's energies can be several meV off.", "Spins are parallel out to 6.33 Å, and opposed in all of the Cu–Cu pairs at 8.02 Å and in none at 8.96 Å. The spins form alternating (100) layers, 7.4 Å apart.", "This is the lowest state found from nine collinear starts. The list's distances and energies, per Cu, are from rougher runs with fewer k-points, on the structure relaxed from parallel spins. With the full k-points, and relaxed only where that promised a gain, this state lies 1.6 meV per Cu below parallel spins. Relaxing this order promised next to no gain, so its structure is the one to which the parallel start relaxed. The list leaves out further states, from +3.6 up."]}}